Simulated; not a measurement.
{"material": "amorphous C₆₅Si₃₀H₅ at 2.129 g/cm³", "family": "covalent amorphous films", "design": {"base": "C", "second": "H", "second_percent": 5, "third": "Si", "third_percent": 30, "fourth": null, "fourth_percent": 0, "packing": 78}, "nominal_atomic_percent": {"C": 65.0, "H": 5.0, "Si": 30.0}, "method": "One cell of this glass, which learned potentials quenched from the melt and DFT then relaxed. One cell's values scatter about the glass's. Springs hindered gas molecules from forming while it was hot, and where there is Si they also hinder any O from bonding to C or H. The density is an input. So fast a quench leaves far more dangling bonds than a real film has, and the composition may really crystallise or unmix. VASP then calculated the cells in r²SCAN+rVV10 at one k-point, without spin. A cell counts as relaxed if no force is over 0.15 eV/Å. A learned potential proposes how the ions follow a strain or a field, and directions in which it slides are pinned. That can leave one cell's modulus a fifth too high. The moduli are Voigt's averages, an upper bound. Neighbours are counted within 0.4 Å of the sum of their covalent radii but not across four-membered rings, and their means are over the atoms other than hydrogen. The mean bond length averages each kind of bond's median, and leaves out bonds to hydrogen. The formation energy is from the elements' crystals and molecules, whose runs had their own cutoff and k-meshes, with no correction. The electrons' responses are plain r²SCAN's. The spectrum is of independent electrons on a finer mesh, with the empty bands raised by HSE06's shift. The index is at 633 nm, from ε∞ in a finite field, with that spectrum's dispersion. A defect's absorption can pull a cell's index below √ε∞.", "check_against_measurements": {"summary": "Against measurements on deposited films, at their measured densities, this method's mean error, and its root-mean-square error in a change, were: Young's modulus 15% high and 31% (9 cases, and 4 with no value); index 31% high and 76% (10 cases, and 7 with no value); dielectric constant κ 4% low and 23% (13 cases, and 1 with no value). Over amorphous materials of all sorts, they were 1% high and 2% for 50 bond lengths, and 1% high and 13% for 53 coordination numbers. The index did no better than predicting no change. No formation energy or thermal conductivity was compared.", "properties": {"Young's modulus": {"bar": "missed, with an error in a change of 31%, against a bar of 22% and 143% for predicting no change", "least_change_taken_as_resolved": "37%"}, "dielectric constant κ": {"bar": "missed, with an error in a change of 23%, against a bar of 15% and 40% for predicting no change", "least_change_taken_as_resolved": "27%"}, "mean bond length": {"bar": "missed, with an error in a change of 2.7% among films, against a bar of 2% and 22% for predicting no change", "least_change_taken_as_resolved": "4%"}, "mean coordination number": {"bar": "missed, with an error in a change of 13% (15% among films), against a bar of 10% and 69% for predicting no change", "least_change_taken_as_resolved": "17%"}}, "failed": {"refractive index": "an error in a change of 76%, against a bar of 3.5% and 18% for predicting no change"}}, "atoms_in_the_cell": {"C": 68, "H": 6, "Si": 31}, "density_g_per_cm3": 2.129, "youngs_modulus_gpa": 146.368, "mean_coordination": 3.434, "mean_bond_length_angstrom": 1.776, "formation_energy_ev_per_atom": 0.508, "pressure_gpa": -4.359, "bulk_modulus_gpa": 90.227, "shear_modulus_gpa": 59.517, "hse06_gap_between_levels_at_gamma_ev": 0.357, "failures": ["It gave no response to a field. Its ε∞ was very uneven or far too large, as a level in the gap can make it, and is left out."], "structure_from_the_learned_potential": {"cubic_cell_side_angstrom": 10.972, "positions_angstrom": {"C": [[9.577, 3.153, 2.844], [10.804, 5.657, 8.123], [3.167, 7.514, 4.28], [2.653, 5.202, 3.878], [6.914, 6.073, 9.344], [6.977, 1.613, 3.811], [8.15, 10.36, 6.923], [5.392, 0.65, 8.409], [1.727, 8.716, 1.951], [6.634, 4.759, 9.939], [10.752, 1.881, 4.545], [2.432, 6.58, 3.354], [10.891, 1.807, 10.336], [0.049, 1.684, 7.76], [3.265, 8.931, 4.023], [10.74, 1.083, 8.96], [9.493, 5.181, 8.387], [0.969, 9.512, 0.929], [8.668, 4.812, 4.465], [5.019, 2.537, 6.178], [7.246, 5.545, 2.175], [7.702, 8.806, 8.718], [2.665, 7.786, 1.301], [8.833, 4.056, 7.885], [7.818, 1.672, 10.152], [4.298, 0.132, 7.752], [2.875, 8.36, 8.743], [2.235, 1.512, 5.816], [9.739, 0.782, 2.187], [2.314, 2.809, 2.817], [4.564, 7.148, 6.41], [5.153, 8.393, 6.138], [0.292, 9.869, 6.316], [5.029, 6.354, 7.529], [2.284, 3.586, 10.718], [6.5, 1.086, 10.638], [10.046, 1.884, 3.174], [10.349, 3.188, 5.171], [5.641, 0.332, 9.801], [8.465, 9.869, 8.191], [0.912, 4.676, 8.307], [2.95, 6.671, 1.959], [8.719, 3.233, 1.562], [3.291, 5.312, 5.138], [1.454, 10.77, 3.365], [2.113, 7.339, 8.688], [4.255, 5.119, 7.872], [7.282, 0.273, 4.092], [7.057, 9.852, 6.191], [1.003, 1.17, 0.366], [3.985, 10.929, 0.583], [6.33, 8.752, 6.778], [9.703, 3.978, 4.038], [10.161, 7.505, 9.888], [0.075, 9.226, 7.511], [4.543, 10.589, 10.321], [6.212, 4.609, 4.231], [2.286, 9.524, 3.132], [3.291, 4.651, 10.473], [2.66, 4.167, 2.86], [6.755, 8.111, 7.962], [3.64, 6.69, 5.374], [6.062, 1.262, 0.991], [2.232, 2.873, 6.389], [4.8, 0.768, 1.415], [6.176, 6.809, 8.345], [7.531, 5.258, 3.718], [6.564, 10.381, 4.967]], "H": [[5.641, 5.266, 4.882], [8.172, 1.003, 9.359], [3.013, 7.995, 0.299], [8.732, 0.189, 6.481], [4.458, 1.04, 2.408], [7.856, 8.513, 9.744]], "Si": [[0.204, 7.485, 8.392], [0.551, 7.67, 3.126], [0.599, 3.342, 6.969], [0.798, 3.433, 9.808], [3.982, 0.861, 6.087], [2.635, 5.52, 8.821], [9.234, 1.817, 0.486], [5.719, 4.467, 2.389], [2.144, 10.669, 10.934], [7.528, 3.296, 8.964], [10.351, 8.903, 0.046], [0.468, 0.742, 6.197], [8.825, 6.249, 9.823], [9.194, 8.329, 2.138], [0.105, 9.619, 4.449], [0.416, 0.078, 1.784], [3.352, 10.068, 8.979], [7.212, 7.185, 3.01], [4.869, 4.131, 9.415], [8.63, 3.68, 6.05], [6.947, 2.433, 2.155], [1.656, 1.566, 4.04], [2.108, 2.416, 1.054], [6.5, 2.916, 5.073], [4.665, 9.774, 4.993], [3.578, 5.057, 1.383], [3.723, 3.957, 6.367], [10.168, 10.211, 8.97], [5.717, 2.381, 7.914], [8.931, 10.415, 3.28], [8.064, 4.86, 0.679]]}}, "structure_relaxed_by_dft": {"cubic_cell_side_angstrom": 10.972, "positions_angstrom": {"C": [[9.617, 3.185, 2.797], [10.806, 5.644, 8.181], [3.299, 7.445, 4.242], [2.969, 5.131, 3.846], [6.945, 6.116, 9.37], [6.952, 1.675, 3.839], [8.138, 10.42, 6.934], [5.352, 0.657, 8.442], [1.603, 8.603, 2.018], [6.7, 4.758, 9.964], [10.754, 1.89, 4.517], [2.954, 6.471, 3.3], [10.917, 1.79, 10.306], [10.918, 1.732, 7.712], [3.253, 8.912, 4.001], [10.743, 1.091, 8.918], [9.493, 5.16, 8.354], [0.914, 9.457, 0.973], [8.656, 4.834, 4.433], [5.003, 2.553, 6.22], [7.298, 5.589, 2.167], [7.69, 8.864, 8.744], [2.505, 7.682, 1.28], [8.844, 4.031, 7.852], [7.826, 1.656, 10.146], [4.237, 0.168, 7.792], [2.957, 8.297, 8.717], [2.201, 1.557, 5.861], [9.723, 0.805, 2.185], [2.436, 2.75, 2.816], [4.542, 7.175, 6.477], [5.117, 8.439, 6.192], [0.228, 9.902, 6.249], [5.022, 6.389, 7.595], [2.404, 3.483, 10.684], [6.52, 1.048, 10.653], [10.069, 1.906, 3.145], [10.336, 3.224, 5.119], [5.648, 0.304, 9.818], [8.471, 9.917, 8.18], [0.937, 4.679, 8.452], [3.052, 6.627, 1.889], [8.744, 3.249, 1.526], [3.37, 5.273, 5.21], [1.442, 10.743, 3.373], [2.124, 7.318, 8.666], [4.287, 5.133, 7.918], [7.224, 0.341, 4.118], [7.008, 9.923, 6.227], [1.018, 1.141, 0.373], [4.007, 10.87, 0.62], [6.293, 8.806, 6.82], [9.714, 3.995, 3.989], [10.137, 7.548, 9.795], [0.085, 9.239, 7.449], [4.567, 10.55, 10.351], [6.197, 4.646, 4.205], [2.259, 9.456, 3.144], [3.358, 4.61, 10.469], [2.849, 4.1, 2.851], [6.747, 8.155, 8.002], [3.657, 6.67, 5.446], [6.098, 1.201, 1.021], [2.207, 2.899, 6.517], [4.838, 0.698, 1.454], [6.188, 6.845, 8.393], [7.53, 5.233, 3.694], [6.513, 10.432, 5.007]], "H": [[5.571, 5.348, 4.757], [8.181, 0.992, 9.345], [2.613, 7.837, 0.211], [8.723, 0.241, 6.47], [4.498, 0.983, 2.448], [7.815, 8.623, 9.795]], "Si": [[0.22, 7.509, 8.321], [0.115, 7.631, 3.075], [0.571, 3.401, 7.036], [0.867, 3.388, 9.831], [3.951, 0.891, 6.12], [2.652, 5.509, 8.881], [9.255, 1.813, 0.465], [5.78, 4.473, 2.336], [2.156, 10.61, 0.019], [7.544, 3.288, 8.963], [10.318, 8.933, 0.003], [0.382, 0.792, 6.142], [8.831, 6.264, 9.8], [9.001, 8.479, 2.011], [10.949, 9.596, 4.386], [0.391, 0.056, 1.802], [3.383, 10.019, 8.992], [7.154, 7.281, 2.946], [4.928, 4.127, 9.432], [8.625, 3.686, 5.995], [6.987, 2.434, 2.139], [1.695, 1.55, 4.034], [2.13, 2.399, 1.07], [6.454, 2.966, 5.106], [4.598, 9.791, 5.015], [3.704, 5.024, 1.32], [3.728, 3.967, 6.451], [10.191, 10.236, 8.935], [5.682, 2.391, 7.962], [8.829, 10.466, 3.253], [8.101, 4.869, 0.654]]}}, "run_times": ["melt and quenches on learned NEPs in LAMMPS, and an anneal on PET-MAD-S 1.6, 6 runs (101 to 105 atoms): 5,407 to 5,930 s each on 4 vCPUs (AMD EPYC).", "r²SCAN+rVV10 relaxation in VASP, 4 runs (101 to 105 atoms): 318 to 944 s each on 16 vCPUs (AMD EPYC, Intel Xeon).", "r²SCAN response to a field in VASP, 2 runs (101 to 105 atoms): 1,177 to 2,894 s each on 16 vCPUs (AMD EPYC, Intel Xeon).", "a step, with no result: 4,032 s on 16 vCPUs (Intel Xeon).", "r²SCAN+rVV10 force constants in VASP, 2 runs (101 to 105 atoms): 287 to 721 s each on 16 vCPUs (AMD EPYC, Intel Xeon).", "r²SCAN+rVV10 elastic constants in VASP, 4 runs (101 to 105 atoms): 656 to 915 s each on 16 vCPUs (AMD EPYC, Intel Xeon).", "HSE06 levels in VASP, 2 runs (101 to 105 atoms): 84 to 107 s each on 16 vCPUs (AMD EPYC).", "r²SCAN optical spectrum in VASP, 2 runs (101 to 105 atoms): 328 to 352 s each on 16 vCPUs (AMD EPYC, Intel Xeon)."]}